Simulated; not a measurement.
{"formula": "Ag2CoAlF7", "space_group": "P-1", "property": "band gap and magnetic moments under pressure", "method": {"name": "r²SCAN+U (U = 2.3 eV on Co), from cells of slightly less and more volume with the shape and atoms relaxed, at 0 K", "program": "dft", "known_error": "In our tests of r²SCAN on nine mostly stiff crystals without moments, the gap's dE/d ln V was on average 1.0 eV from the measured one and its dE/dP 7 meV per GPa, though a soft crystal's error per GPa can be many times that, and those tests say nothing of a magnet's slopes."}, "notes": ["The remaining notes are on the crystal's structure and ground state.", "In our tests on five chlorides and bromides, the gap in r²SCAN with a U was up to 1.5 eV too narrow. We have tested no fluoride, whose gap may be several eV too narrow.", "r²SCAN+U can choose the wrong magnetic order, or give one to a crystal that really has none.", "With a U, an order of the d orbitals can distort a crystal far more than it really does."], "structure": {"cell": {"a": 7.215, "b": 7.265, "c": 7.282, "alpha": 88.22, "beta": 60.38, "gamma": 60.71}, "sites": [["Ag", "1a", 0, 0, 0], ["Ag", "1b", 0, 0, 0.5], ["Ag", "1c", 0, 0.5, 0], ["Ag", "1d", 0.5, 0, 0], ["Co", "1g", 0, 0.5, 0.5], ["Co", "1h", 0.5, 0.5, 0.5], ["Al", "1e", 0.5, 0.5, 0], ["Al", "1f", 0.5, 0, 0.5], ["F", "2i", 0.1294, 0.6218, 0.6202], ["F", "2i", 0.2336, 0.1835, 0.4813], ["F", "2i", 0.2659, 0.7945, 0.1255], ["F", "2i", 0.2725, 0.435, 0.1811], ["F", "2i", 0.3115, 0.1271, 0.7952], ["F", "2i", 0.3852, 0.8205, 0.5623], ["F", "2i", 0.3984, 0.5127, 0.8163]], "relaxed_in": "r²SCAN+U (U = 2.3 eV on Co)", "starting_structure": "a calculated one from the Materials Cloud three-dimensional crystals database, as copied in the data set Massive Atomic Diversity"}, "values": {"gap_slope_with_pressure_meV_per_GPa": 16.3, "gap_slope_with_log_volume_eV": -1.28, "least_direct_gap_slope_with_log_volume_eV": -1.3, "log_moment_slope_with_log_volume": -0.01, "hydrostatic_bulk_modulus_GPa": 78.3}, "ground_state": {"method": "r²SCAN+U", "program": "dft", "energy_above_hull_meV_per_atom": 6, "band_gap_eV": 2.22, "magnetic_order": "ferrimagnetic"}, "notes_on_the_results": {"notes": ["With 2% less and more volume (steps of 0.02 in ln V), and the shape and atoms relaxed, in the same magnetic order, the pressure changes by +1.63 and −1.50 GPa, which is a bulk modulus of 78.3 GPa. Each 1% of volume changes a by 0.31%, b by 0.39% and c by 0.25%, and the angles too.", "The r²SCAN+U gap changes by +27 meV when squeezed and by −24 meV when stretched, so dE/d ln V is −1.28 eV and dE/dP is 16.3 meV per GPa.", "The least direct gap changes by +27 meV when squeezed and by −25 meV when stretched, so its dE/d ln V is −1.30 eV and its dE/dP is 16.6 meV per GPa.", "The integral of the spin density's size, which is 0.27 μB per atom, changes by +0.02% when squeezed and by −0.02% when stretched, so d ln m/d ln V is −0.01.", "The remaining notes are on the crystal's structure and ground state.", "The crystal's structure is within 0.1 Å of space group C2/c.", "The crystal's relaxation began in space group Imma with 22 atoms in the primitive cell, and didn't keep that symmetry.", "Its opposed Co moments are equal, as in an antiferromagnet, and it counts as ferrimagnetic only because no symmetry relates their sites."]}, "run_times": {"this_property": ["r²SCAN+U relaxation in a fixed cell, 11 runs (22 atoms, 5×5×5 k-mesh, spin-polarised): from 59 s (3 steps) to 2.4 min (5 steps) on 16 vCPUs (AMD EPYC), summing to 18 min.", "r²SCAN+U single point with band energies, 3 runs (22 atoms, 5×5×5 k-mesh, bands at 36 k-points, spin-polarised): 30 to 43 s each on 16 vCPUs, summing to 1.9 min.", "Together these used 5.2 vCPU-hours."]}}